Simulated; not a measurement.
{"formula": "InGaN2", "space_group": "I-42d", "property": "point defect", "of": {"defect": "Mg on In's site"}, "method": {"name": "HSE06 supercell at one k-point, with the atoms held where r²SCAN left them after a search in PBEsol, and corrected for its size", "program": "VASP 6.6.1, with our DFT code for the band gap and the permittivities, and pydefect 0.10.1 for the correction", "known_error": "Only two deep acceptors' levels were checked, which were 0.06 and 0.13 eV deeper than measured."}, "notes": ["Charges from +1 to −1 were calculated, in a supercell of 64 atoms whose images lie 9.5 Å apart. There, at one mean-value k-point, away from Γ, VASP relaxed ten defect structures with PBEsol, and then, with r²SCAN, the best at each charge that the defect held. A relaxation stops, often at its first step in the second functional, once it is predicted to gain under 4 meV more in the first or 8 meV in the second, and that gain is counted. One that runs out of steps may have up to 50 meV left. The size correction (after Kumagai and Oba) uses a static permittivity of 12.0 to 12.3 by axis.", "Only the nearest neighbours are listed, so longer bonds may be left out.", "A shallow level's depth isn't the hybrid's own, since the model takes its mass and permittivity from the study in r²SCAN."], "caution": "Some of these results are doubtful; see the notes after them.", "values": {"host_band_gap_eV": 1.5, "stable_charges": [0, -1], "transition_levels": [{"charges": "0/-1", "above_valence_band_eV": 0.04, "below_conduction_band_eV": 1.45, "kind": "shallow acceptor"}]}, "structure": {"cell": {"a": 4.771, "c": 9.364}, "sites": [["In", "4a", 0, 0, 0], ["Ga", "4b", 0, 0, 0.5], ["N", "8d", 0.2863, 0.25, 0.125]], "relaxed_in": "r²SCAN", "starting_structure": "a calculated one from the Alexandria database"}, "ground_state": {"method": "r²SCAN", "program": "our DFT code", "energy_above_hull_meV_per_atom": 33, "magnetic_order": "none"}, "notes_on_the_results": {"notes": ["VASP then ran HSE06 on two of the defect's structures and on the perfect cell, with the atoms held. Those are the states that were stable in r²SCAN or might become so, and the hybrid hasn't tested any other charge. The valence-band top is the perfect cell's highest level, moved by r²SCAN's step from its k-point to the true top, and the gap of 1.5 eV is HSE06's by our DFT code.", "As the Fermi level rises through the gap, the defect's charge goes from 0 to −1. (0/−1) is shallow: no deeper state of its hole was found, and a hydrogen-like model with a calculated band mass of 0.49 free-electron masses binds it by roughly 0.045 eV. No positive state was found to be stable in the gap.", "Counting from the valence-band top, the study from r²SCAN's energies, in the same gap, has (0/−1) shallow, about 0.045 eV from the valence-band top by a hydrogen-like model.", "At a charge of −1, it has 4 N at 2.09 Å, where In had 4 N at 2.16 Å.", "In HSE06 some of the charge is in a band at a charge of 0, so that state is left out.", "These further numbers aren't settled. A state at a charge of 0 isn't counted, since some of the charge is in a band. If it is counted, then by HSE06's own states, at 0 and −1, (0/−1) lies 0.19 eV above the valence-band top. The energy of so spread a hole depends on the cell. At its one k-point, the perfect crystal's highest filled level lies 0.13 eV below the valence-band top, and the hole gains up to 0.15 eV by exchange with itself.", "The remaining notes are on the crystal's structure and ground state.", "At its size, the gap in r²SCAN is typically 20 to 40% too narrow, by our tests, and can be under half the real one."]}, "run_times": {"this_property": ["Our DFT code, r²SCAN single point (8 atoms, 5×5×5 k-mesh): 7 s on 4 vCPUs (AMD EPYC).", "Our DFT code, HSE06 single point (8 atoms, 147 k-points): 8.5 min on 16 vCPUs (AMD EPYC).", "Our DFT code, r²SCAN single point with band energies (8 atoms, 6×6×6 k-mesh, bands at 4 k-points): 8 s on 4 vCPUs (AMD EPYC).", "Our DFT code, r²SCAN DFPT Γ-point phonons, permittivity and Born charges with their ground state (8 atoms, 400 k-points, further k-points of its own for the field's response): 30 s on 16 vCPUs (AMD EPYC).", "pydefect, finite-size charge corrections, 11 runs: 2 to 3 s each on 4 vCPUs, summing to 28 s.", "Its runs, timed or not, include those on the perfect crystal, and the semilocal search for the defect's structures."]}}